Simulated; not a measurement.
{"conductor": "Ir (fcc)", "boundary": "Σ3 (112)[1-10] symmetric tilt boundary", "disorientation_deg": 60.0, "guest": "B", "series": ["The resistance that guests add to the Σ3 (112)[1-10] symmetric tilt boundary of Ir (fcc)", "The resistance that B adds to conductors' grain boundaries"], "method": "Landauer transmission at zero bias between two semi-infinite perfect crystals, from plane-wave PAW DFT in our DFT code, in r²SCAN, PBEsol, LAK (the meta-GGA of Lebeda, Aschebrock and Kümmel) and PBEsol+SOC (with spin–orbit coupling), all on one structure. The junction's potential comes from a slab of 63 atoms, with about 15 Å or more of each crystal, k-points that span 38 Å or more, a Gaussian smearing of 0.1 eV and no search for lower electronic states. Each crystal's potential comes from a bulk run of its own. The plane waves fade out smoothly around 570 eV in r²SCAN, 330 eV in PBEsol, 570 eV in LAK and 330 eV in PBEsol+SOC. The conductance per area, G, is averaged over the electrons' energies at 300 K, with the atoms at rest, and is summed over 1,110 inequivalent k-points in r²SCAN, which the program refined. With G₁ and G₂ the perfect crystals' ballistic conductances, the specific resistance is 1/G − (1/G₁ + 1/G₂)/2, a formula that takes the arriving electrons' directions to be randomised. 1 fΩ m² is 10⁻¹⁵ Ω m². Those sizes and methods are of the cell with 5.52 guests per nm². The clean boundary has the same cutoffs, in its own repeat.", "structure_found_by": "The clean boundary is flat, ordered and at 0 K. 2,336 trials on interatomic potentials, ranked by the learned potential PET-MAD, proposed its forms. r²SCAN relaxed the best in a periodic bicrystal, whose boundaries are about 13 Å apart, and this is the lowest that ended soundly, or the simplest that ties with it. It was then set between two perfect crystals at r²SCAN's lattice, which were held at the offset of that bicrystal's grains, and r²SCAN relaxed the 19 Å between them again, in a slab with about 7 Å or more of each. At 1.38 guests per nm², a learned potential proposed the guest's sites, r²SCAN relaxed 6 of them, and the lowest sound one was taken. Each denser cell starts from that site in a smaller repeat, with no new search, so it needn't be the lowest form at its coverage, and whether it would form wasn't calculated. Every cell was relaxed as a bicrystal with guests at one of its two boundaries, whose grains could part and slide, and then between perfect crystals as the clean one was. The guests are an ordered array, and not a random one. The dilute guest had no moment over 0.1 μB, so no cell has spin.", "tests": "On 15 ordered grain boundaries in 11 conductors, 25 Å of each crystal in the slab changed the resistance by at most 0.5%. Relaxing a region about 10 Å thicker around each of those boundaries changed its resistance by at most 2%. As a second code, SIESTA with TBtrans repeated 200 of our smaller ordered boundaries in PBEsol, on the same structures and by the same formula. Of those, 95 had a guest, and 183 were drawn at random. It gave no result on 2 more. Our DFT code's whole resistance differed from SIESTA's by a median 1.3%, and by at most 20%. In seven null tests, in which the guest was the host's own atom in a shaken supercell, the resistance came within 1.5% of the clean boundary's, and our margin for a real change is twice that. Without the refined run, what the guests add in the main method moved by a median 0.2% of the clean boundary's resistance, and by at most 3%, in 51 cells of 19 cases. A null test at copper's coherent twin was then 3.6% off, so without that run the margin is 7% at a boundary that reflects under a tenth.", "lab_check": "We found no usable measurement of what a known amount of an impurity adds to a boundary's resistance. On elemental metals' clean boundaries this method missed its lab check, as in earlier studies, since real polycrystals resisted up to several times as much.", "the_dilute_site": {"about": "In r²SCAN, PBEsol and RPBE, on r²SCAN's structures, scaled to each method's lattice, at a fixed length and at 0 K. A negative energy favours the boundary over the guest's lowest site in the bulk. In 20 tests, twice the area moved such an energy by about 0.04 eV on average (3 to 6% of the mean size), and by 0.2 eV at most. The lab check above isn't of these energies.", "sort": "an added atom", "distance_from_the_boundary's_plane_A": 0.46, "segregation_energy_eV": {"r²SCAN": -1.6, "PBEsol": -1.73, "RPBE": -1.45}}, "by_coverage": [{"guests_per_nm2": 1.38, "guests'_spacing_along_their_rows_and_between_those_A": [8.6, 8.4], "doubts": ["Some of these results are doubtful; see the notes after them."], "results": {"r²SCAN": {"specific_resistance_fOhm_m2": 0.543, "conductance_per_fOhm_m2": 0.9568, "perfect_crystal's_ballistic_conductance_per_fOhm_m2": 1.99, "percent_of_channels_reflected": 52.0, "program's_estimate_of_the_k_sum's_error_in_the_conductance_percent": 0.9}, "PBEsol": {"specific_resistance_fOhm_m2": 0.53, "conductance_per_fOhm_m2": 0.9736, "perfect_crystal's_ballistic_conductance_per_fOhm_m2": 2.01, "percent_of_channels_reflected": 51.6, "program's_estimate_of_the_k_sum's_error_in_the_conductance_percent": 0.9}, "LAK": {"specific_resistance_fOhm_m2": 0.569, "conductance_per_fOhm_m2": 0.9271, "perfect_crystal's_ballistic_conductance_per_fOhm_m2": 1.96, "percent_of_channels_reflected": 52.8, "program's_estimate_of_the_k_sum's_error_in_the_conductance_percent": 0.9}, "PBEsol+SOC": {"specific_resistance_fOhm_m2": 0.573, "conductance_per_fOhm_m2": 0.9096, "perfect_crystal's_ballistic_conductance_per_fOhm_m2": 1.9, "percent_of_channels_reflected": 52.2, "program's_estimate_of_the_k_sum's_error_in_the_conductance_percent": 0.9}}, "clean_boundary's_specific_resistance_fOhm_m2": {"r²SCAN": 0.575, "PBEsol": 0.563, "LAK": 0.603, "PBEsol+SOC": 0.602}, "added_resistance_fOhm_m2": {"r²SCAN": -0.031, "PBEsol": -0.033, "LAK": -0.034, "PBEsol+SOC": -0.028}, "added_as_percent_of_the_clean": {"r²SCAN": -5, "PBEsol": -6, "LAK": -6, "PBEsol+SOC": -5}, "agreement": "All 4 methods with a value have it lower the resistance, by 5% to 6%.", "in_r²SCAN": {"guest's_neighbours_within_1.25_times_its_shortest_bonds_A": {"Ir": [2.08, 2.12, 2.12, 2.25, 2.25, 2.37, 2.37]}, "widening_over_the_clean_boundary_A": 0.05, "grains'_slide_from_the_start_A": 0.0, "largest_change_in_a_distance_under_3.5_A_from_the_start_A": 0.01, "guest's_Bader_charge_e": 0.36}, "notes_on_the_results": {"doubts": ["In r²SCAN and PBEsol and LAK and PBEsol+SOC this cell or the clean one lacks the second, refined self-consistent run, so their difference is less sure."]}}, {"guests_per_nm2": 2.76, "guests'_spacing_along_their_rows_and_between_those_A": [5.4, 6.7], "doubts": ["Some of these results are doubtful; see the notes after them."], "results": {"r²SCAN": {"specific_resistance_fOhm_m2": 0.525, "conductance_per_fOhm_m2": 0.9759, "perfect_crystal's_ballistic_conductance_per_fOhm_m2": 2.0, "percent_of_channels_reflected": 51.2, "program's_estimate_of_the_k_sum's_error_in_the_conductance_percent": 0.8}, "PBEsol": {"specific_resistance_fOhm_m2": 0.513, "conductance_per_fOhm_m2": 0.9899, "perfect_crystal's_ballistic_conductance_per_fOhm_m2": 2.01, "percent_of_channels_reflected": 50.8, "program's_estimate_of_the_k_sum's_error_in_the_conductance_percent": 0.7}, "LAK": {"specific_resistance_fOhm_m2": 0.548, "conductance_per_fOhm_m2": 0.9469, "perfect_crystal's_ballistic_conductance_per_fOhm_m2": 1.97, "percent_of_channels_reflected": 51.9, "program's_estimate_of_the_k_sum's_error_in_the_conductance_percent": 0.8}, "PBEsol+SOC": {"specific_resistance_fOhm_m2": 0.555, "conductance_per_fOhm_m2": 0.9249, "perfect_crystal's_ballistic_conductance_per_fOhm_m2": 1.9, "percent_of_channels_reflected": 51.3, "program's_estimate_of_the_k_sum's_error_in_the_conductance_percent": 0.9}}, "clean_boundary's_specific_resistance_fOhm_m2": {"r²SCAN": 0.575, "PBEsol": 0.563, "LAK": 0.603, "PBEsol+SOC": 0.602}, "added_resistance_fOhm_m2": {"r²SCAN": -0.05, "PBEsol": -0.05, "LAK": -0.055, "PBEsol+SOC": -0.047}, "added_as_percent_of_the_clean": {"r²SCAN": -9, "PBEsol": -9, "LAK": -9, "PBEsol+SOC": -8}, "agreement": "All 4 methods with a value have it lower the resistance, by 8% to 9%.", "in_r²SCAN": {"guest's_neighbours_within_1.25_times_its_shortest_bonds_A": {"Ir": [2.09, 2.12, 2.12, 2.25, 2.25, 2.37, 2.37]}, "widening_over_the_clean_boundary_A": 0.1, "grains'_slide_from_the_start_A": 0.0, "largest_change_in_a_distance_under_3.5_A_from_the_start_A": 0.08, "guest's_Bader_charge_e": 0.34}, "notes_on_the_results": {"doubts": ["In r²SCAN and PBEsol and LAK and PBEsol+SOC this cell or the clean one lacks the second, refined self-consistent run, so their difference is less sure."]}}, {"guests_per_nm2": 5.52, "guests'_spacing_along_their_rows_and_between_those_A": [2.7, 6.7], "doubts": ["Some of these results are doubtful; see the notes after them."], "results": {"r²SCAN": {"specific_resistance_fOhm_m2": 0.525, "conductance_per_fOhm_m2": 0.975, "perfect_crystal's_ballistic_conductance_per_fOhm_m2": 2.0, "percent_of_channels_reflected": 51.2, "program's_estimate_of_the_k_sum's_error_in_the_conductance_percent": 0.7}, "PBEsol": {"specific_resistance_fOhm_m2": 0.512, "conductance_per_fOhm_m2": 0.991, "perfect_crystal's_ballistic_conductance_per_fOhm_m2": 2.01, "percent_of_channels_reflected": 50.7, "program's_estimate_of_the_k_sum's_error_in_the_conductance_percent": 0.8}, "LAK": {"specific_resistance_fOhm_m2": 0.55, "conductance_per_fOhm_m2": 0.9446, "perfect_crystal's_ballistic_conductance_per_fOhm_m2": 1.97, "percent_of_channels_reflected": 51.9, "program's_estimate_of_the_k_sum's_error_in_the_conductance_percent": 0.8}, "PBEsol+SOC": {"specific_resistance_fOhm_m2": 0.553, "conductance_per_fOhm_m2": 0.9273, "perfect_crystal's_ballistic_conductance_per_fOhm_m2": 1.9, "percent_of_channels_reflected": 51.3, "program's_estimate_of_the_k_sum's_error_in_the_conductance_percent": 0.9}}, "clean_boundary's_specific_resistance_fOhm_m2": {"r²SCAN": 0.575, "PBEsol": 0.563, "LAK": 0.603, "PBEsol+SOC": 0.602}, "added_resistance_fOhm_m2": {"r²SCAN": -0.05, "PBEsol": -0.051, "LAK": -0.053, "PBEsol+SOC": -0.048}, "added_as_percent_of_the_clean": {"r²SCAN": -9, "PBEsol": -9, "LAK": -9, "PBEsol+SOC": -8}, "agreement": "All 4 methods with a value have it lower the resistance, by 8% to 9%.", "in_r²SCAN": {"guest's_neighbours_within_1.25_times_its_shortest_bonds_A": {"Ir": [2.08, 2.14, 2.14, 2.29, 2.29, 2.36, 2.36]}, "widening_over_the_clean_boundary_A": 0.2, "grains'_slide_from_the_start_A": 0.05, "largest_change_in_a_distance_under_3.5_A_from_the_start_A": 0.12, "guest's_Bader_charge_e": 0.37}, "notes_on_the_results": {"doubts": ["In r²SCAN and PBEsol and LAK and PBEsol+SOC this cell or the clean one lacks the second, refined self-consistent run, so their difference is less sure."]}}], "the_boundary": {"about": "In r²SCAN, for the clean boundary in the periodic bicrystal. A bond joins atoms within 3.28 Å. An atom is disturbed if its neighbours lie, as a root mean square, over a tenth of the shortest bond from their places in either grain.", "lattice_constants_A": [3.845, 3.845, 3.845], "energy_J_m2": 0.97, "excess_volume_A3_per_A2": 0.23, "repeat's_area_A2": 18.1, "the_boundary's_plane_is": "a glide plane", "disturbed_atoms_per_nm2": 33.1, "net_bonds_missing_per_nm2": 22.1, "shortest_distances_A": {"bicrystal": {"Ir–Ir": 2.62}, "bulk": {"Ir–Ir": 2.72}}}, "structure_at_5.52_guests_per_nm2": {"guest's_place_among_the_atoms_between_counted_from_0": 12, "repeat_in_the_plane_A": [[2.7188, 0.0, 0.0], [0.0, 6.6597, 0.0]], "lower_crystal": {"fills_the_heights_below_A": 3.257, "vectors_A": [[-2.7188, 0.0, 0.0], [0.0, -6.6597, 0.0], [1.3594, -2.2199, 0.7849]], "atoms_A": [["Ir", 2.037, 3.886, 6.789]]}, "atoms_between_A": [["Ir", 2.037, 6.102, 3.665], ["Ir", 0.678, 3.881, 4.425], ["Ir", 2.037, 1.658, 5.215], ["Ir", 0.678, 6.102, 6.028], ["Ir", 2.037, 3.88, 6.771], ["Ir", 0.678, 1.664, 7.582], ["Ir", 2.037, 6.111, 8.378], ["Ir", 0.678, 3.876, 9.094], ["Ir", 2.037, 1.648, 9.94], ["Ir", 0.678, 6.124, 10.774], ["Ir", 2.037, 3.952, 11.403], ["Ir", 0.678, 1.667, 12.323], ["B", 2.037, 3.195, 13.343], ["Ir", 0.677, 5.128, 13.407], ["Ir", 2.037, 0.554, 14.336], ["Ir", 0.677, 2.812, 14.948], ["Ir", 2.037, 5.053, 15.849], ["Ir", 0.677, 0.623, 16.655], ["Ir", 2.037, 2.838, 17.441], ["Ir", 0.677, 5.047, 18.183], ["Ir", 2.037, 0.601, 18.997], ["Ir", 0.677, 2.824, 19.765], ["Ir", 2.037, 5.043, 20.556], ["Ir", 0.677, 0.602, 21.347], ["Ir", 2.037, 2.825, 22.114]], "upper_crystal": {"fills_the_heights_above_A": 22.519, "vectors_A": [[2.7188, 0.0, 0.0], [0.0, 6.6597, 0.0], [-1.3594, 2.2199, 0.7849]], "atoms_A": [["Ir", 2.037, 0.609, 18.987]]}}, "run_times": ["r²SCAN relaxation between two leads, in our DFT code, 2 runs (42 to 43 atoms): 56 to 248 s each on 16 vCPUs (AMD EPYC, Intel Xeon).", "r²SCAN relaxation of a bicrystal and its third vector, in our DFT code, 2 runs (128 to 129 atoms): 101 to 343 s each on 32 vCPUs (AMD EPYC 9755).", "r²SCAN relaxation between two leads, in our DFT code, 2 runs (85 to 169 atoms): 240 to 1,486 s each on 32 vCPUs (AMD EPYC 9755).", "r²SCAN transmission in our DFT code, 2 runs (125 to 249 atoms): 143 to 396 s each on one H100.", "PBEsol transmission in our DFT code, 2 runs (125 to 249 atoms): 119 to 265 s each on one H100.", "LAK transmission in our DFT code, 2 runs (125 to 249 atoms): 142 to 454 s each on one H100.", "PBEsol+SOC transmission in our DFT code, 2 runs (125 to 249 atoms): 471 to 1,500 s each on one H100.", "r²SCAN transmission in our DFT code, 2 runs (62 to 63 atoms): 892 to 1,571 s each on 16 vCPUs (Intel Xeon, Intel Xeon Platinum 8488C).", "PBEsol transmission in our DFT code, 2 runs (62 to 63 atoms): 503 to 630 s each on 16 vCPUs (AMD EPYC, Intel Xeon).", "LAK transmission in our DFT code, 2 runs (62 to 63 atoms): 877 to 1,889 s each on 16 vCPUs (Intel Xeon 6975P-C, Intel Xeon Platinum 8488C).", "PBEsol+SOC transmission in our DFT code, 2 runs (62 to 63 atoms): 1,005 to 3,806 s each on 32 vCPUs (AMD EPYC, AMD EPYC 9755).", "r²SCAN relaxation of a bicrystal and its third vector, in our DFT code, 4 runs (32 to 65 atoms): 42 to 317 s each on 16 vCPUs (AMD EPYC, Intel Xeon, Intel Xeon 6975P-C)."]}